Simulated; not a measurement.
{"formula": "TiWIr6", "space_group": "P4/mmm", "property": "optical response and colour of a metal", "method": {"name": "r²SCAN", "program": "dft", "known_error": "In our tests on 21 metals, its reflectance near 633 nm missed the measured one by 4 percentage points in the median, but by 19 to 28 in copper, TiN and AuAl₂, and in an earlier test by 38 in VN."}, "notes": ["The spectrum is that of independent particles, without local fields or spin–orbit coupling. The free electrons' damping isn't calculated, but taken as 0.1 eV. The transitions between bands are smeared by 0.1 eV, and their lifetimes, which would smooth peaks and dips, are left out.", "A reflectance is a flat surface's at normal incidence, and the colour is that of its mirror reflection in daylight. They and ε are means over polarisations. The film is free-standing and has that mean ε, and the sunlight is AM1.5G. The sphere is far smaller than the wavelength, and a value for a range is a mean over photon energy.", "The lowest plasmon is taken as the first energy at which ε₁ rises through zero with an ε₂ under 2, or under 5 if that zero is sharp."], "values": {"unscreened_plasma_energy_of_free_electrons_eV": 5.38, "least_unscreened_plasma_energy_over_polarisations_eV": 5.29, "polarisation_of_plasmon_and_onset": "none, as they are those of the mean ε", "lowest_plasmon_eV": null, "interband_onset_eV": null, "reflectance_percent": {"450 nm": 65, "550 nm": 64, "633 nm": 64, "650 nm": 63}, "permittivity_at_633_nm": {"ε1": 18, "ε2": 50}, "interband_ε2": {"0.5 eV": 15, "0.75 eV": 27, "1 eV": 29, "1.25 eV": 44, "1.5 eV": 38, "2 eV": 50, "3 eV": 39, "5 eV": 11}, "colour_CIELAB": {"L*": 84, "a*": 0, "b*": -1, "C*": 1}, "sunlight_absorbed_by_an_opaque_piece_percent": 37, "daylight_through_a_10_nm_film_percent": 8, "width_of_hyperbolic_range_eV": 0.0, "absorption_of_a_small_sphere_in_water_um2_per_um3": {"400 to 700 nm": 5.8, "700 to 1350 nm": 2.5}, "mean_interband_ε2_from_800_to_2500_nm": 32}, "structure": {"cell": {"a": 5.457, "c": 3.862}, "sites": [["Ti", "1a", 0, 0, 0], ["W", "1c", 0.5, 0.5, 0], ["Ir", "2f", 0, 0.5, 0], ["Ir", "4k", 0.2519, 0.2519, 0.5]], "relaxed_in": "r²SCAN", "starting_structure": "a calculated one from the Alexandria database"}, "ground_state": {"method": "r²SCAN", "program": "dft", "energy_above_hull_meV_per_atom": 0, "magnetic_order": "none"}, "notes_on_the_results": {"notes": ["The free electrons' plasma energy is 5.38 eV (5.4 across c and 5.3 along c). The mean ε₁ first rises through zero at 0.69 eV, but with an ε₂ of 30 that is too damped to count as a plasmon. The mean ε has no plasmon up to 24 eV.", "Up to 8 eV, the mean ε₂ of the transitions between bands has a local peak of 49 at 2.0 eV. It is already over 1 at 0.3 eV, the lowest energy that is looked at, so no onset is given.", "The absorption of a small sphere of it in water has no strong, clear peak between 0.5 and 5 eV, but rises to 37 μm² per μm³ by 5 eV. The sphere's plasmon needs ε₁ near −3.5 and a small ε₂.", "From 2.55 eV to 2.73 eV, ε₁ is negative for one polarisation and positive for another. But to count as hyperbolic it has to be larger in size than ε₂ in both, and no such range is 0.05 eV wide. Within that stretch it comes nearest at 2.60 eV, where ε is 1.7 + 42i across c and −1.8 + 44i along c."]}, "run_times": {"this_property": ["r²SCAN single point with independent-particle optics (8 atoms, 504 k-points, 252-point k-mesh for the optics, 142 bands, k·p interpolation between the k-points): 86 s on 4 vCPUs (AMD EPYC)."]}}